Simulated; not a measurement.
{"formula": "Al2Ti5N3", "space_group": "R-3m", "property": "surface energy and work function", "of": {"face": "(0 1 -1 2)", "termination": "Al, with Ti at 0.62 Å, Ti at 1.10 Å, N at 1.35 Å and TiN at 2.07 Å beneath it as cut"}, "method": {"name": "r²SCAN on a slab", "program": "dft", "known_error": "In our r²SCAN tests, work functions were 0.2 eV too low on average and up to 0.7 (37 faces of 16 crystals), and five elements' mean surface energies within 21% of measurement; compounds' are untested."}, "notes": ["The surface stress is rough: in our test on one face of a metal, it went from 0.8 to 1.9 N/m with the mesh and the thickness.", "The cut isn't flat, but goes round some atoms.", "The cut breaks 33.3 Ti–Ti (2.90 to 2.98 Å), 12.5 Ti–N (2.07 to 2.12 Å), 8.3 Al–Al (2.98 Å) and 8.3 Al–Ti (2.81 to 2.83 Å) bonds per nm², for the two new faces together.", "The slab is bare and stoichiometric. A learned potential (PET-OMat) chose its cut and starting positions, from which r²SCAN relaxed it. A reconstruction may have been missed, and no other thickness was tried."], "values": {"surface_energy_J_per_m2": 1.81, "work_function_eV": 3.76, "tensile_surface_stress_averaged_over_directions_N_per_m": 1.7, "outer_atoms_move_out_from_slab_middle_A": {"Al": -0.23}}, "structure": {"cell": {"a": 2.98, "c": 48.135}, "sites": [["Al", "6c", 0, 0, 0.0959], ["Ti", "3a", 0, 0, 0], ["Ti", "6c", 0, 0, 0.1909], ["Ti", "6c", 0, 0, 0.2837], ["N", "3b", 0, 0, 0.5], ["N", "6c", 0, 0, 0.3592]], "relaxed_in": "r²SCAN", "starting_structure": "a calculated one, made by putting other elements into a structure from the Materials Project or the Crystallography Open Database and relaxing it with the learned potential PET-OMat", "slab": {"atoms": 40, "thickness_A": 10.3, "surface_cell": {"a": 2.98, "b": 16.14, "gamma": 90.0}}}, "ground_state": {"method": "r²SCAN", "program": "dft", "energy_above_hull_meV_per_atom": 9, "magnetic_order": "none"}, "run_times": {"this_property": ["The learned potential PET-OMat, first guess at the structure, which DFT may not use (10 atoms): 8 s on 4 vCPUs (AMD EPYC).", "The learned potential PET-OMat, screening and relaxations of candidate slabs, 3 runs (at most 112 atoms): from 42 s (1 face) to 5.3 min (14 faces) on 16 vCPUs (AMD EPYC), summing to 8.7 min.", "r²SCAN relaxation in a fixed cell, 2 runs (40 atoms, 39 k-points, cell with vacuum, 5 steps): 4 to 6 s each on one H100 GPU.", "r²SCAN relaxation in a fixed cell, 2 runs (10 atoms, 169 k-points, cell with vacuum): 8 s (4 steps) and 10 s (5 steps) on 16 vCPUs (AMD EPYC).", "r²SCAN single point, 5 runs: from 20 s (10 atoms, 361 k-points, cell with vacuum) to 12 min (40 atoms, 76 k-points, cell with vacuum) on 4 vCPUs, summing to 20 min.", "r²SCAN single point (10 atoms, 1,976 k-points): 33 s on 16 vCPUs (AMD EPYC).", "r²SCAN single point (10 atoms, 1,805 k-points): 30 s on 4 vCPUs (AMD EPYC 9R45).", "Together these used 3.9 vCPU-hours and 10 s of an H100.", "These runs were for 4 cuts of its faces together."]}}